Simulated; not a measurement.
{"material": "amorphous ZrO₂ on InGaP₂", "family": "amorphous insulators on silicon, germanium and other cubic channels", "design": {"channel": "InGaP2", "host": "Zr", "guest": null, "share": 0.4, "nitrogen": 0}, "what": "band alignment of amorphous ZrO₂ and InGaP₂(001), as the mean of 10 stacks", "method": "A stack is periodic, with two abrupt interfaces on InGaP₂(001), and has no native oxide, interlayer, hydrogen or fixed charge. Both of the channel's faces end in Ga and In. The insulator has just enough extra anions to take the electrons of the faces' cut bonds. The channel is an unstrained, ordered cell of eight atoms, and not a random alloy. The insulator was melted and quenched between the faces by the learned potential PET-MAD, with every mass set to 25 u, under restraints that keep the channel whole, its back bonds free of anions, the anions apart and the film unpolarised. Then r²SCAN relaxed it for up to about eight steps at one k-point, with the channel's inner planes held, and lined up the two sides by the potentials at their atoms. The insulator's edges are medians over 6 cells of the glass alone, which PET-MAD quenched and r²SCAN relaxed. They are from PBE0 with 1/ε∞ of exact exchange, in one snapshot of PET-MAD's zero-point and 300 K vibrations. The channel's edges are HSE06's at r²SCAN's lattice, with the valence edge raised as spin–orbit coupling raises r²SCAN's. The code is our DFT code, but for the channel's lattice and spin–orbit shift and the glass's ε∞, which are VASP's. The optical permittivity is from r²SCAN in VASP.", "check_against_measurements": {"summary": "This method failed its check, against internal photoemission from one group on 12 channels and photoemission from seven groups on silicon. Between channels, a change in the insulator's conduction edge over the channel's valence edge was 0.68 eV off (root mean square), where 0.5 was allowed and predicting no change gives 0.70. A change of insulator was 0.69 eV off for electrons, against 0.64, and 0.87 for holes, against 0.92. Without silica, both were about twice as far off as predicting no change. Against internal photoemission, the conduction edges of insulators other than silica lay 0.5 eV too low on silicon, on average, and 0.5 eV too high on germanium. Barriers for holes were 0.7 eV too high on average, and Al₂O₃'s and HfO₂'s on silicon 0.9 to 2.3 eV too high. Nine of the alloy channels weren't compared, SiGe among them. The channel's gap, which the barrier for electrons subtracts, is unchecked, as are the density, the permittivity and the bonds.", "properties": {}}, "caveats": ["The potential feels no long-range field, and it sets where the ions near the interface end up, and so the interface's dipole. Melting eight pairs again in r²SCAN moved their mean barriers by up to 0.7 eV, and the standard errors leave that out.", "A stack has a gap if r²SCAN gives it over 0.3 eV at its one k-point. The others are averaged in, and the mean is unsound if they are the majority.", "By our own rule, a cell is partly crystallised if its cations' strongest Bragg peak is over half a perfect crystal's. Glassy ones have 0.15 to 0.4 of it, and some lie between.", "The hybrid's gaps of these glasses can miss those of real films by about 2 eV either way. Silica's is 9.9 eV against a measured 8.9 (Afanas'ev and Stesmans, 2000)."], "percent_of_stacks_with_a_gap": 100.0, "channel_gap_ev": 1.741, "values": {"electron_barrier_ev": 1.268, "hole_barrier_ev": 2.438, "insulator_gap_ev": 5.448, "density_g_cm3": 5.262, "optical_permittivity": 4.525}, "standard_errors_of_sampling": {"electron_barrier_ev": 0.055, "hole_barrier_ev": 0.051, "insulator_gap_ev": 0.046, "density_g_cm3": 0.034, "optical_permittivity": 0.04}, "standard_deviation_between_stacks_ev": 0.138, "with_the_glass_edges_from": {"r2scan": {"electron_barrier_ev": 0.842, "hole_barrier_ev": 1.677}, "hse06": {"electron_barrier_ev": 1.203, "hole_barrier_ev": 2.388}, "dielectric_dependent_pbe0_at_rest": {"electron_barrier_ev": 1.481, "hole_barrier_ev": 2.618}}, "partly_crystallised_but_counted_with_the_rest": {"stacks": "0 of 10", "cells_of_the_glass": "0 of 6"}, "definitions": "The barrier for holes is the channel's valence edge less the insulator's, and that for electrons is the insulator's conduction edge less the channel's. By our own rule, the glass's valence edge passes over one filled level for every 20 anions, which in oxides usually puts it 0.2 to 0.7 eV under the highest, and with nitrogen can put it further. Its conduction edge passes over up to as many empty levels that are spread over fewer than ten atoms.", "run_times": ["r²SCAN and HSE06 on the channel's crystal in our DFT code (8 atoms): 85 s on 16 vCPUs (Intel Xeon).", "melt, quench and vibrations of the glass with PET-MAD, 6 runs (99 atoms): 888 to 1,535 s each on 4 vCPUs (AMD EPYC, Intel Xeon).", "r²SCAN relaxation of the glass in our DFT code, 6 runs (99 atoms): 70 to 394 s each on 16 vCPUs (AMD EPYC, Intel Xeon).", "levels of the glass in our DFT code, once with HSE06 and twice with dielectric-dependent PBE0, 6 runs (99 atoms): 195 to 486 s each on 16 vCPUs (AMD EPYC, Intel Xeon).", "melt and quench of the insulator on the channel with PET-MAD, 10 runs (226 atoms): 668 to 1,276 s each on 16 vCPUs (AMD EPYC, Intel Xeon).", "r²SCAN relaxation of the stack in our DFT code, 10 runs (226 atoms): 157 to 499 s each on 16 vCPUs (AMD EPYC, Intel Xeon)."]}